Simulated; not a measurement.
{"formula": "C5H2Br2S3", "space_group": "P2_1/c", "property": "electric field gradients and quadrupole couplings", "method": {"name": "r²SCAN+rVV10", "program": "dft", "known_error": "In our tests on 74 crystals, 83 quadrupole couplings of various elements lay typically 10% from the measured ones, and within 25% four times in five, though small ones can be far off."}, "notes": ["The gradients are for atoms at rest. Vzz is the tensor's principal value of largest size. A coupling is the size of eQVzz/h, for the isotope's tabulated quadrupole moment Q (Stone, IAEA, INDC(NDS)-0833, 2021). A site's number counts its element's sites in the structure's order.", "Our tests had no ²H. Where water or a CH₃, NH₃ or NH₄ group turns, a measured coupling is an average, and can be far smaller.", "The remaining notes are on the crystal's structure and ground state.", "In a crystal of molecules, the gap in r²SCAN+rVV10 was typically 35 to 45% narrower than by G₀W₀ in our tests."], "caution": "Some of these results are doubtful; see the notes after them.", "values": {"sites": {"C1": {"Vzz_1e21_V_per_m2": 2.94, "asymmetry": 0.37}, "C2": {"Vzz_1e21_V_per_m2": -1.29, "asymmetry": 0.75}, "C3": {"Vzz_1e21_V_per_m2": 2.84, "asymmetry": 0.39}, "C4": {"Vzz_1e21_V_per_m2": -1.26, "asymmetry": 0.78}, "C5": {"Vzz_1e21_V_per_m2": 3.1, "asymmetry": 0.82}, "H1": {"Vzz_1e21_V_per_m2": 2.71, "asymmetry": 0.04, "isotope": "2H", "quadrupole_coupling_size_MHz": 0.188, "highest_NQR_line_MHz": 0.143}, "H2": {"Vzz_1e21_V_per_m2": 2.69, "asymmetry": 0.04, "isotope": "2H", "quadrupole_coupling_size_MHz": 0.186, "highest_NQR_line_MHz": 0.141}, "S1": {"Vzz_1e21_V_per_m2": 19.5, "asymmetry": 0.78, "isotope": "33S", "quadrupole_coupling_size_MHz": 32.7, "highest_NQR_line_MHz": 17.9}, "S2": {"Vzz_1e21_V_per_m2": -26.2, "asymmetry": 0.66, "isotope": "33S", "quadrupole_coupling_size_MHz": 43.9, "highest_NQR_line_MHz": 23.5}, "S3": {"Vzz_1e21_V_per_m2": -25.4, "asymmetry": 0.68, "isotope": "33S", "quadrupole_coupling_size_MHz": 42.6, "highest_NQR_line_MHz": 22.9}, "Br1": {"Vzz_1e21_V_per_m2": 80.4, "asymmetry": 0.02, "Vzz_axis": "towards a neighbouring C", "isotope": "79Br", "quadrupole_coupling_size_MHz": 600, "highest_NQR_line_MHz": 300}, "Br2": {"Vzz_1e21_V_per_m2": 81.6, "asymmetry": 0.08, "Vzz_axis": "towards a neighbouring C", "isotope": "79Br", "quadrupole_coupling_size_MHz": 609, "highest_NQR_line_MHz": 305}}}, "structure": {"cell": {"a": 7.403, "b": 10.992, "c": 11.136, "beta": 113.77}, "sites": [["C", "4e", 0.0056, 0.2015, 0.4576], ["C", "4e", 0.0885, 0.5429, 0.1922], ["C", "4e", 0.1118, 0.0296, 0.3596], ["C", "4e", 0.1502, 0.6427, 0.1355], ["C", "4e", 0.4531, 0.5817, 0.3431], ["H", "4e", 0.3984, 0.0438, 0.1219], ["H", "4e", 0.44, 0.6428, 0.4166], ["S", "4e", 0.2289, 0.1373, 0.4784], ["S", "4e", 0.2756, 0.042, 0.8098], ["S", "4e", 0.4039, 0.6668, 0.1924], ["Br", "4e", 0.0044, 0.6668, 0.4398], ["Br", "4e", 0.2536, 0.5871, 0.8118]], "relaxed_in": "r²SCAN+rVV10", "starting_structure": "a measured one from the Crystallography Open Database"}, "ground_state": {"method": "r²SCAN+rVV10", "program": "dft", "energy_above_hull_meV_per_atom": 279, "magnetic_order": "none"}, "notes_on_the_results": {"notes": ["By Löwdin's projections, Br1's p orbital along the axis of Vzz holds 1.15 electrons, and the two across it 1.93 each on average; Br2's p orbital along the axis of Vzz holds 1.15 electrons, and the two across it 1.93 each on average. These counts move charge from anions to cations, so they compare only between sites with like neighbours, and to about 0.03 electron. In our tests such counts followed large changes of a gradient, but not always those of about 10%.", "Where the asymmetry is near 1, Vzz's sign and axis say little."]}, "run_times": {"this_property": ["r²SCAN+rVV10 single point with electric field gradients (48 atoms, 48 k-points): 19 s on 16 vCPUs (AMD EPYC).", "r²SCAN+rVV10 single point (48 atoms, 48 k-points): 47 s on 16 vCPUs (Intel Xeon).", "Together these used 18 vCPU-minutes."]}}